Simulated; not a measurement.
{"formula": "Rb2Ca2BiAs", "space_group": "P4mm", "property": "refractive index and optical absorption", "method": {"name": "r²SCAN with spin–orbit coupling, by independent particles, with the shift that would give HSE06's gap without the coupling, and without excitons, local fields or phonons", "program": "dft", "known_error": "In our tests it missed 15 measured gaps of compounds of Tl, Pb or Bi by 0.4 eV on average, mostly too low, and eight refractive indices were 4% too high."}, "notes": ["Each transition is smeared by 0.1 eV, which limits how well an onset is placed.", "The remaining notes are on the crystal's structure and ground state.", "Without spin–orbit coupling, the gap in r²SCAN+rVV10 of a compound of Pb, Bi or Po can be far wider than the real one, as it is in PbTe and Bi₂Te₃.", "With spin–orbit coupling a gap in r²SCAN+rVV10 is usually too narrow, so it needn't be nearer the real one than the gap without."], "caution": "Some of these results are doubtful; see the notes after them.", "values": {"refractive_index_at_long_wavelengths": 2.52, "electronic_permittivity": 6.36, "refractive_index_at_589_nm": 3.12, "refractive_index_at_589_nm_by_polarisation": {"across c": 3.07, "along c": 3.22}, "birefringence_at_long_wavelengths": 0.013, "birefringence_at_589_nm": 0.149, "abbe_number": null, "onset_of_direct_absorption_at_1_per_μm_eV": 1.58, "onset_above_band_gap_eV": 0.34, "onset_of_direct_absorption_at_10_per_μm_eV": 2.3, "direct_absorption_at_589_nm_per_μm": 5.9, "efficiency_of_an_ideal_solar_cell_0.5_μm_thick_by_direct_absorption_percent": 25.3}, "structure": {"cell": {"a": 5.258, "c": 8.273}, "sites": [["Rb", "1a", 0, 0, 0], ["Rb", "1b", 0.5, 0.5, 0.2625], ["Ca", "2c", 0.5, 0, 0.6516], ["Bi", "1a", 0, 0, 0.4351], ["As", "1b", 0.5, 0.5, 0.8214]], "relaxed_in": "r²SCAN+rVV10", "starting_structure": "a calculated one from the Open Quantum Materials Database"}, "ground_state": {"method": "r²SCAN+rVV10", "program": "dft", "energy_above_hull_meV_per_atom": 14, "magnetic_order": "none"}, "notes_on_the_results": {"notes": ["Every transition is moved up by 0.09 eV, which without the coupling would make the least direct gap 1.68 eV, as in HSE06. The coupling narrows r²SCAN's least direct gap by 0.42 eV, to 1.17 eV, which the shift makes 1.26 eV. It narrows r²SCAN's band gap by 0.42 eV, and the same change turns the 1.66 eV in HSE06 into 1.24 eV.", "Direct absorption that is under 1 per μm, but can still matter in a thick piece, begins at the least direct gap of 1.26 eV.", "Some polarisation reaches 1 per μm at 1.40 eV, and at 1.80 eV all of them do, a spread of 0.41 eV. By axis, it is first reached at 1.40 eV across c and 1.80 eV along c.", "Up to 8 eV, the mean ε₂, smoothed by 0.1 eV, has a peak of 9.6 at 3.3 eV.", "Light of 589 nm lies above the direct gap, so the index there is the real part of a complex one, which we haven't tested and which can change fast with the wavelength. The mean index rises by 0.2913 from 656 to 486 nm, for an Abbe number of 7.3, which doesn't count, since the crystal absorbs at or near those wavelengths.", "Sunlight (AM1.5G) offers 38.1 mA/cm² above the band gap of 1.24 eV, of which a film 500 nm thick on a mirror, with no reflection at its front, absorbs 29.4. With only the radiative loss of a perfect absorber with that gap, a film's efficiency would be 25.3%.", "Without the coupling, by the same functional and shift, absorption would reach 1 per μm at 1.79 eV, which is 0.13 eV above its band gap of 1.66 eV; the spread between polarisations would be 0.40 eV; at 589 nm the absorption would be 2.1 per μm and the index 3.03; a film's efficiency would be 24.6%."]}, "run_times": {"this_property": ["r²SCAN single point, 2 runs (6 atoms): 7 s (150 k-points) and 9 s (36 k-points) on 4 vCPUs (Intel Xeon).", "r²SCAN single point with band energies, 2 runs (6 atoms, 36 k-points): 6 s (bands at 12 k-points) and 12 s (bands at 46 k-points) on 4 vCPUs (Intel Xeon).", "HSE06 single point with band energies (6 atoms, 75 k-points, bands at 5 k-points): 17 s on 16 vCPUs (Intel Xeon).", "r²SCAN+SOC single point with band energies (6 atoms, 36 k-points, with a search for the band edges over many further k-points): 5 s on 16 vCPUs (Intel Xeon).", "r²SCAN+SOC single point with independent-particle optics (6 atoms, 64 k-points, 8,000-point k-mesh for the optics, 166 bands): 12 min on 16 vCPUs (Intel Xeon).", "r²SCAN single point with independent-particle optics (6 atoms, 64 k-points, 8,000-point k-mesh for the optics, 83 bands): 69 s on 16 vCPUs (Intel Xeon).", "r²SCAN single point with independent-particle optics (6 atoms, 72 k-points, 83 bands, k·p interpolation between the k-points): 47 s on 4 vCPUs (Intel Xeon).", "Together these used 3.8 vCPU-hours."]}}